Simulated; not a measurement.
{"formula": "Y3FeO6", "space_group": "Cmc2_1", "property": "phonon spectrum", "method": {"name": "harmonic phonons by finite displacements in r²SCAN+U", "program": "The DFT code for the forces and phonopy 4.13 for the interpolation, with our own scripts for the force constants and sums", "known_error": "In our tests of r²SCAN on magnetic insulators, mostly with a U, the highest optical frequency at Γ, without any longitudinal shift, was typically 1% from the measured one and at worst 35% (17 crystals), and the entropy, which lacks the spins' part, up to 22% too low (4)."}, "notes": ["The force constants are from frozen waves at 6 distinct wavevectors, on a superlattice that is at least 10 Å across.", "The LO–TO splitting is from Born charges and ε∞ found by perturbation theory with PBEsol+U, on the crystal as relaxed in PBEsol+U, with a U of 3.5 eV on Fe, so the longitudinal modes and the highest frequency are less sure than the rest.", "The optical frequencies at Γ are without the shift of the longitudinal modes.", "The sums over the modes are given whether or not the crystal survives to each temperature, and leave out anharmonicity, thermal expansion and the spins' part.", "An instability between the calculated wavevectors could be missed, as could a weak one to a uniform strain.", "The Debye temperature is that of a Debye spectrum with the same mean frequency, and can lie far from the usual one, which rests on the sound waves.", "The dispersion's lines are in the reciprocal axes of the conventional cell, and run from Γ up to the wave that doubles the primitive cell. A point with * is interpolated, which is least sure for the lowest branches, and can make a real mode imaginary. At ζ = 0 the longitudinal modes have their shift for that direction.", "Wavevectors q are in the reciprocal axes of the conventional cell. After ≡ comes the shortest equivalent one.", "The remaining notes are on the crystal's structure and ground state.", "In our tests on oxides, the gap in r²SCAN with a U missed measured ones by 0.5 eV on average, and was about as often too wide as too narrow.", "r²SCAN+U can choose the wrong magnetic order, or give one to a crystal that really has none."], "values": {"has_imaginary_modes": false, "highest_frequency_cm-1": 680, "optical_frequencies_at_gamma_cm-1": [97, 129, 138, 141, 147, 150, 151, 164, 167, 169, 176, 186, 186, 188, 200, 210, 217, 236, 246, 248, 253, 269, 292, 293, 302, 305, 315, 319, 331, 345, 350, 350, 351, 358, 368, 371, 375, 390, 404, 405, 416, 418, 434, 449, 492, 518, 538, 548, 557, 560, 562, 579, 595, 610, 626, 637, 668], "highest_longitudinal_frequency_at_gamma_cm-1": 673, "frequencies_at_zone_boundary_cm-1": {"q = (1, 0, 0) ≡ (0, 1, 0)": [71, 86, 95, 107, 116, 120, 122, 136, 137, 159, 163, 165, 175, 183, 191, 198, 204, 208, 223, 234, 236, 239, 248, 249, 253, 260, 261, 284, 289, 322, 331, 332, 340, 349, 362, 370, 374, 379, 386, 389, 394, 399, 416, 417, 441, 448, 474, 485, 494, 549, 558, 571, 587, 592, 593, 601, 610, 619, 651, 680], "q = (1/2, 1/2, 0)": [75, 79, 84, 91, 119, 139, 139, 149, 150, 160, 163, 165, 166, 170, 182, 183, 204, 205, 214, 221, 233, 244, 251, 259, 261, 280, 290, 301, 308, 319, 332, 338, 340, 348, 353, 354, 364, 371, 377, 381, 398, 402, 411, 432, 437, 447, 479, 488, 507, 547, 552, 565, 575, 578, 585, 609, 622, 627, 663, 667], "q = (0, 0, 1/2)": [86, 86, 94, 94, 112, 112, 130, 130, 147, 147, 166, 166, 182, 182, 196, 196, 218, 218, 228, 228, 235, 235, 251, 251, 273, 273, 298, 298, 304, 304, 320, 320, 345, 345, 358, 358, 368, 368, 393, 393, 409, 409, 438, 438, 444, 444, 504, 504, 511, 511, 540, 540, 559, 559, 585, 585, 653, 653, 663, 663], "q = (1, 0, 1/2)": [92, 92, 119, 119, 128, 128, 148, 148, 149, 149, 165, 165, 177, 177, 183, 183, 217, 217, 220, 220, 243, 243, 255, 255, 255, 255, 289, 289, 298, 298, 334, 334, 348, 348, 368, 368, 371, 371, 403, 403, 410, 410, 432, 432, 439, 439, 481, 481, 516, 516, 540, 540, 584, 584, 588, 588, 634, 634, 661, 661], "q = (1/2, 1/2, 1/2)": [98, 98, 114, 114, 131, 131, 139, 139, 149, 149, 156, 156, 182, 182, 196, 196, 209, 209, 220, 220, 242, 242, 251, 251, 273, 273, 296, 296, 308, 308, 332, 332, 346, 346, 356, 356, 371, 371, 390, 390, 405, 405, 432, 432, 445, 445, 495, 495, 517, 517, 546, 546, 558, 558, 596, 596, 643, 643, 658, 658]}, "dispersion_cm-1": {"(ζ, 0, 0)": {"ζ = 0": [0, 0, 0, 97, 129, 138, 141, 147, 150, 151, 164, 167, 169, 176, 186, 186, 200, 203, 210, 217, 236, 248, 248, 253, 271, 292, 293, 302, 305, 319, 329, 345, 350, 350, 350, 358, 365, 368, 371, 390, 404, 404, 405, 417, 434, 449, 484, 495, 518, 538, 548, 557, 560, 562, 595, 610, 626, 637, 651, 668], "ζ = 1/2*": [56, 58, 103, 115, 120, 126, 128, 136, 149, 160, 165, 167, 171, 183, 187, 193, 194, 208, 210, 216, 231, 241, 249, 260, 265, 273, 290, 299, 305, 328, 333, 334, 343, 348, 349, 362, 362, 371, 378, 391, 400, 401, 407, 417, 445, 452, 479, 487, 505, 550, 553, 559, 573, 573, 596, 609, 620, 625, 662, 670], "ζ = 1": [71, 86, 95, 107, 116, 120, 122, 136, 137, 159, 163, 165, 175, 183, 191, 198, 204, 208, 223, 234, 236, 239, 248, 249, 253, 260, 261, 284, 289, 322, 331, 332, 340, 349, 362, 370, 374, 379, 386, 389, 394, 399, 416, 417, 441, 448, 474, 485, 494, 549, 558, 571, 587, 592, 593, 601, 610, 619, 651, 680]}, "(0, ζ, 0)": {"ζ = 0": [0, 0, 0, 97, 129, 138, 141, 150, 150, 151, 164, 167, 169, 176, 186, 187, 188, 200, 217, 221, 238, 246, 248, 253, 269, 292, 293, 302, 305, 315, 331, 339, 350, 350, 351, 358, 367, 371, 375, 390, 404, 405, 417, 418, 426, 441, 475, 492, 523, 538, 557, 560, 562, 579, 595, 610, 615, 634, 637, 672], "ζ = 1/2*": [45, 49, 95, 99, 119, 130, 133, 138, 146, 148, 161, 164, 174, 176, 192, 193, 198, 201, 219, 225, 239, 239, 252, 255, 263, 274, 282, 289, 302, 314, 333, 333, 343, 346, 362, 364, 372, 375, 377, 387, 396, 402, 409, 428, 439, 441, 475, 488, 503, 550, 555, 565, 576, 588, 589, 608, 612, 628, 645, 676], "ζ = 1": [71, 86, 95, 107, 116, 120, 122, 136, 137, 159, 163, 165, 175, 183, 191, 198, 204, 208, 223, 234, 236, 239, 248, 249, 253, 260, 261, 284, 289, 322, 331, 332, 340, 349, 362, 370, 374, 379, 386, 389, 394, 399, 416, 417, 441, 448, 474, 485, 494, 549, 558, 571, 587, 592, 593, 601, 610, 619, 651, 680]}, "(0, 0, ζ)": {"ζ = 0": [0, 0, 0, 97, 129, 139, 141, 147, 151, 151, 164, 167, 169, 176, 186, 188, 200, 201, 210, 218, 236, 246, 248, 254, 269, 293, 293, 302, 311, 315, 319, 331, 345, 350, 351, 351, 368, 371, 375, 390, 394, 405, 406, 418, 434, 449, 492, 504, 518, 539, 548, 557, 560, 575, 579, 610, 626, 636, 668, 673], "ζ = 1/4*": [47, 49, 98, 118, 120, 127, 130, 133, 145, 149, 153, 166, 174, 175, 176, 199, 211, 215, 218, 228, 247, 250, 250, 251, 259, 280, 290, 302, 311, 317, 317, 335, 341, 349, 352, 356, 366, 371, 384, 392, 398, 417, 419, 425, 429, 448, 491, 504, 511, 536, 546, 551, 556, 570, 578, 601, 640, 642, 665, 672], "ζ = 1/2": [86, 86, 94, 94, 112, 112, 130, 130, 147, 147, 166, 166, 182, 182, 196, 196, 218, 218, 228, 228, 235, 235, 251, 251, 273, 273, 298, 298, 304, 304, 320, 320, 345, 345, 358, 358, 368, 368, 393, 393, 409, 409, 438, 438, 444, 444, 504, 504, 511, 511, 540, 540, 559, 559, 585, 585, 653, 653, 663, 663]}}, "density_of_states": {"bin_width_cm-1": 40, "percent_of_modes": [0, 1, 6, 10, 9, 8, 9, 6, 9, 9, 6, 3, 4, 5, 6, 4, 4, 0]}, "mean_frequency_cm-1": 333, "mean_frequency_by_element_cm-1": {"Y": 192, "Fe": 277, "O": 414}, "debye_temperature_of_the_mean_frequency_K": 640, "widest_gap_cm-1": 17, "branch_groups": [{"branches": 46, "range_cm-1": [0, 456], "kinetic_energy_percent": {"O": 51, "Y": 38, "Fe": 11}}, {"branches": 14, "range_cm-1": [473, 680], "kinetic_energy_percent": {"O": 89}}], "zero_point_energy_meV_per_atom": 62.0, "vibrational_free_energy_meV_per_atom": {"50 K": 62, "100 K": 61, "200 K": 52, "298 K": 36, "600 K": -52, "1000 K": -224}, "vibrational_entropy_J_per_K_mol_atoms": {"50 K": 0.9, "100 K": 4.3, "200 K": 12.5, "298 K": 19.6, "600 K": 34.9, "1000 K": 47.1}, "isochoric_heat_capacity_J_per_K_mol_atoms": {"50 K": 2.4, "100 K": 7.9, "200 K": 15.8, "298 K": 19.7, "600 K": 23.4, "1000 K": 24.4}, "isochoric_specific_heat_at_298_K_J_per_g_K": 0.472, "mean_on_site_force_constant_N_per_m": {"Y": 233, "Fe": 344, "O": 180}, "rms_displacement_along_one_axis_at_298_K_Å": {"Y": 0.065, "Fe": 0.069, "O": 0.078}, "rms_displacement_along_one_axis_at_0_K_Å": {"Y": 0.035, "Fe": 0.039, "O": 0.055}, "rms_displacement_by_axis_at_298_K_Å": {"Y": {"a": 0.065, "b": 0.067, "c": 0.063}, "Fe": {"a": 0.077, "b": 0.07, "c": 0.058}, "O": {"a": 0.08, "b": 0.078, "c": 0.075}}}, "structure": {"cell": {"a": 8.841, "b": 11.089, "c": 5.436}, "sites": [["Y", "4a", 0, 0.1024, 0], ["Y", "8b", 0.1932, 0.3946, 0.0464], ["Fe", "4a", 0, 0.3077, 0.5762], ["O", "4a", 0, 0.2839, 0.233], ["O", "4a", 0, 0.4611, 0.733], ["O", "8b", 0.1582, 0.236, 0.758], ["O", "8b", 0.1607, 0.0166, 0.2734]], "relaxed_in": "r²SCAN+U (U = 2.5 eV on Fe)", "starting_structure": "a calculated one from the Alexandria database"}, "ground_state": {"method": "r²SCAN+U", "program": "dft", "energy_above_hull_meV_per_atom": 16, "magnetic_order": "ferromagnetic"}, "notes_on_the_results": {"notes": ["The zone's boundary is listed only where a wave doubles the cell. The softest mode there has 65% of its kinetic energy on Y, 18% on O and 17% on Fe.", "The forces are those of its calculated ferromagnetic order at 0 K."]}, "run_times": {"this_property": ["r²SCAN+U single point (20 atoms, 64 k-points, spin-polarised): 45 s on 4 vCPUs (AMD EPYC).", "r²SCAN+U single point, 145 runs (spin-polarised): from 16 s (20 atoms, 64 k-points) to 63 s (40 atoms, 32 k-points) on 16 vCPUs (AMD EPYC), summing to 99 min.", "PBEsol+U single point (20 atoms, 48 k-points, spin-polarised): 24 s on 4 vCPUs (AMD EPYC).", "PBEsol+U single point (20 atoms, 180 k-points, spin-polarised): 16 s on 16 vCPUs (AMD EPYC).", "PBEsol+U relaxation (20 atoms, 48 k-points, spin-polarised, 6 steps): 17 s on 16 vCPUs (AMD EPYC).", "PBEsol+U single point with band energies, 3 runs (20 atoms, 180 k-points, spin-polarised): from 26 s (bands at 35 k-points) to 32 s (bands at 68 k-points) on 16 vCPUs (AMD EPYC), summing to 85 s.", "PBEsol+U DFPT permittivity and Born charges with their ground state (20 atoms, 54 k-points, further k-points of its own for the field's response, spin-polarised): 41 s on 16 vCPUs (AMD EPYC).", "phonopy, phonon spectrum and thermal properties from given force constants (20 atoms): 4 s on 4 vCPUs (AMD EPYC).", "phonopy, phonon density of states from given force constants (20 atoms): 2 s on 4 vCPUs (AMD EPYC).", "phonopy, phonon dispersion from given force constants (20 atoms): 2 s on 4 vCPUs (AMD EPYC).", "Together these used 27 vCPU-hours."]}}